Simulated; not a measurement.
{"formula": "MnBrCl", "space_group": "C2/m", "property": "altermagnetism and spin splitting", "method": {"name": "r²SCAN+U+rVV10 (U = 1.7 eV on Mn)", "program": "dft", "known_error": "Its classing of a given order agreed with a second analysis for all 137 antiferromagnets in our tests, so it is as sure as the calculated order and structure."}, "notes": ["The remaining notes are on the crystal's structure and ground state.", "In our tests on five chlorides and bromides, the gap in r²SCAN with a U was up to 1.5 eV too narrow.", "r²SCAN+U+rVV10 can choose the wrong magnetic order, or give one to a crystal that really has none."], "structure": {"cell": {"a": 13.605, "b": 3.78, "c": 6.514, "beta": 116.74}, "sites": [["Mn", "4i", 0.2497, 0, 0.2465], ["Br", "4i", 0.378, 0, 0.7022], ["Cl", "4i", 0.1383, 0, 0.8093]], "relaxed_in": "r²SCAN+U+rVV10 (U = 1.7 eV on Mn)", "starting_structure": "a calculated one from the Alexandria database"}, "values": {"is_altermagnet": false, "largest_spin_moment_within_a_sphere_μB": 4.5}, "ground_state": {"method": "r²SCAN+U+rVV10", "program": "dft", "energy_above_hull_meV_per_atom": 2, "magnetic_order": "antiferromagnetic"}, "notes_on_the_results": {"notes": ["In the calculated order, spins are parallel out to 3.78 Å, and opposed in all of the Mn–Mn pairs at 3.80 Å. The real crystal's pattern can be another.", "It isn't an altermagnet, since a translation takes one spin's atoms to the other's, which makes the two spins' bands the same at every k-point. None of the orders that were searched is one."]}}